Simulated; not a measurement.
{"formula": "Ba3Cr2MoO9", "space_group": "P6_3/mmc", "property": "lattice thermal conductivity", "of": {"temperature_K": 600}, "method": {"name": "the phonons' Boltzmann equation with three-phonon, four-phonon and isotope scattering but none by spins, and wave-like tunnelling between branches, on forces from r²SCAN+U", "program": "The DFT code, phono3py 4.13 and FourPhonon 1.3, with our own scripts for the force constants", "known_error": "In our test of r²SCAN near 300 K on 44 crystals that are bonded in three dimensions, it lay typically 13% above single crystals' measured values and 50% above polycrystals', and one in ten was off by a factor of 2. None of those was a metal or a magnet, or held hydrogen."}, "notes": ["The crystal is taken as perfectly ordered, and any mixing of its elements on one kind of site, as in a solid solution, would usually lower the conductivity, and greatly if their masses differ widely.", "The conductivity is a mean over directions, for the perfect lattice as it is at 0 K, whether or not that survives to this temperature.", "The force constants were fitted to the forces in 22 randomly displaced supercells, with Born charges found by perturbation theory with PBEsol+U, on the crystal as relaxed in that, with a U of 2.8 eV on Cr and 4.38 eV on Mo.", "The strongest bonds set the cubic forces' share, which says little of a loosely held atom.", "The carriers' medians are weighted by the heat that each mode carries, and that of the free path needn't be the product of the other two. These medians follow whichever modes still carry the heat, so more scattering can raise them.", "Branches are counted from the lowest at each wavevector.", "The phonons' mesh has 147 wavevectors, and a listed mode's share of the heat is that of all its equivalent wavevectors together. The modes nearest Γ also stand for the longer waves that the mesh misses, so their shares, and those of the lowest frequencies, depend on the mesh.", "Tunnelling between branches is in the conductivity, and is left out of the shares of the heat and of the medians.", "The grains' walls are taken to scatter every phonon. The values by axis within one grain have the bulk crystal's tunnelling.", "An element's sites are numbered in the order in which the structure lists them.", "The heat capacity and the diffusivity too are the vibrations' alone.", "Wavevectors q are in the reciprocal axes of the conventional cell.", "The remaining notes are on the crystal's structure and ground state.", "In our tests on oxides, the gap in r²SCAN with a U missed measured ones by 0.5 eV on average, and was about as often too wide as too narrow.", "r²SCAN+U can choose the wrong magnetic order, or give one to a crystal that really has none."], "structure": {"cell": {"a": 5.702, "c": 13.992}, "sites": [["Ba", "2b", 0, 0, 0.25], ["Ba", "4f", "1/3", "2/3", 0.1007], ["Cr", "4f", "1/3", "2/3", 0.6597], ["Mo", "2a", 0, 0, 0], ["O", "6h", 0.5162, 0.0324, 0.25], ["O", "12k", 0.1608, 0.3216, 0.5783]], "relaxed_in": "r²SCAN+U (U = 1 eV on Cr and 2.7 eV on Mo)", "starting_structure": "a calculated one from the Materials Project"}, "values": {"conductivity_W_per_m_K": 3.3, "conductivity_by_axis_W_per_m_K": {"a": 3.1, "b": 3.1, "c": 3.6}, "isotopically_pure_conductivity_W_per_m_K": 3.3, "conductivity_in_100_nm_grains_W_per_m_K": 2.5, "conductivity_by_axis_within_one_100_nm_grain_W_per_m_K": {"a": 2.4, "b": 2.4, "c": 2.8}, "frequency_below_which_heat_is_carried_in_100_nm_grains_cm-1": {"50%": 73, "90%": 280}, "percent_of_heat_by_the_lowest_three_branches_in_100_nm_grains": 49, "lattice_thermal_diffusivity_mm2_per_s": 1.1, "isochoric_heat_capacity_MJ_per_m3_K": 2.95, "heat_carriers": {"median_free_path_nm": 27, "median_speed_km_per_s": 3.1, "median_lifetime_ps": 6.9, "percent_of_heat_capacity_that_carries_half_the_heat": 0.48}, "frequency_below_which_heat_is_carried_cm-1": {"50%": 61, "90%": 242}, "percent_of_heat_by_frequency_cm-1": {"0 to 50": 28, "50 to 100": 45, "100 to 150": 7, "150 to 200": 6, "200 to 250": 5, "250 to 300": 2, "300 to 350": 2, "350 to 400": 2, "over 400": 3}, "percent_of_heat_by_branch": {"1": 17, "2": 21, "3": 21, "4": 3, "5": 8, "6": 1, "7 to 90": 28}, "modes_that_carry_the_most_heat": [{"branch": 3, "at": "q = (1/7, 0, 0)", "equivalent_wavevectors": 6, "frequency_cm-1": 59, "speed_km_per_s": 5.7, "lifetime_ps": 12, "percent_of_heat": 11.4}, {"branch": 5, "at": "q = (1/7, 0, 1/3)", "equivalent_wavevectors": 12, "frequency_cm-1": 73, "speed_km_per_s": 4.8, "lifetime_ps": 6.8, "percent_of_heat": 7.7}, {"branch": 2, "at": "q = (1/7, 0, 1/3)", "equivalent_wavevectors": 12, "frequency_cm-1": 46, "speed_km_per_s": 3.2, "lifetime_ps": 14, "percent_of_heat": 7.2}, {"branch": 2, "at": "q = (1/7, 0, 0)", "equivalent_wavevectors": 6, "frequency_cm-1": 34, "speed_km_per_s": 3.4, "lifetime_ps": 19, "percent_of_heat": 6.5}, {"branch": 3, "at": "q = (0, 0, 1/3)", "equivalent_wavevectors": 2, "frequency_cm-1": 51, "speed_km_per_s": 5.8, "lifetime_ps": 20, "percent_of_heat": 6.2}, {"branch": 1, "at": "q = (1/7, 0, 1/3)", "equivalent_wavevectors": 12, "frequency_cm-1": 43, "speed_km_per_s": 3.2, "lifetime_ps": 11, "percent_of_heat": 5.7}, {"branch": 1, "at": "q = (1/7, 0, 0)", "equivalent_wavevectors": 6, "frequency_cm-1": 33, "speed_km_per_s": 3.2, "lifetime_ps": 14, "percent_of_heat": 4.5}, {"branch": 2, "at": "q = (0, 0, 1/3)", "equivalent_wavevectors": 2, "frequency_cm-1": 28, "speed_km_per_s": 3.4, "lifetime_ps": 20, "percent_of_heat": 2.1}], "heat_capacity_weighted_anharmonic_linewidth_percent_of_frequency": 2.9, "cubic_forces_at_classical_thermal_displacements_percent_of_harmonic": 22, "four_phonon_percent_of_heat_carrying_phonons_scattering": 9, "tunnelling_percent_of_conductivity": 16}, "ground_state": {"method": "r²SCAN+U", "program": "dft", "energy_above_hull_meV_per_atom": 0, "magnetic_order": "antiferromagnetic"}, "notes_on_the_results": {"notes": ["The forces are those of the antiferromagnetic state that was calculated, at 0 K. Its spins then have less symmetry than the crystal, so the fit averages the force constants over their domains, and misses the harmonic forces by 0.9%. Heat that the spins carry is left out, and so is their scattering of phonons. That scattering would lower the lattice's part, above all where the spins are disordered. In our test at 300 K, MnF₂, MnO and MnTe, and NiO and Fe₂O₃ with a U, came out at 0.7 to 1.4 times their measured conductivities, but Cr₂O₃ at 3.4 times.", "The conductivity would be 8% higher without four-phonon scattering, and unchanged in the relaxation-time approximation.", "Our own correction for the longest sound waves, which phono3py's mesh samples poorly, gives 18% of the conductivity.", "Tunnelling isn't calculated again for the mean values without four-phonon scattering, with one isotope of each element and in grains, but is held at 0.52 W/(m K).", "By the fitted force constants, the lowest optical mode at Γ is 73 cm⁻¹, moving the atoms mostly perpendicular to c, with 59% of its kinetic energy on Ba (59% on Ba2), 19% on Mo and 16% on O (15% on O2); and the lowest mode of the waves that double the cell, at A, is 41 cm⁻¹, moving the atoms mostly perpendicular to c, with 59% of its kinetic energy on Ba (40% on Ba2 and 19% on Ba1), 17% on O (12% on O2), 12% on Mo and 12% on Cr.", "A separate calculation of its harmonic spectrum, by frozen waves, found no imaginary mode at its own wavevectors."]}, "run_times": {"this_property": ["Drawing of randomly displaced supercells: 5 s on 4 vCPUs (Intel Xeon).", "r²SCAN+U single point, 26 runs (spin-polarised): from 90 s (180 atoms, 3 k-points) to 11 min (300 atoms, 2×2×2 k-mesh) on 16 vCPUs (AMD EPYC), summing to 1.8 h.", "PBEsol+U single point (60 atoms, 12 k-points, spin-polarised): 41 s on 4 vCPUs (AMD EPYC).", "PBEsol+U single point (60 atoms, 60 k-points, spin-polarised): 41 s on 16 vCPUs (AMD EPYC).", "PBEsol+U relaxation (60 atoms, 12 k-points, spin-polarised, 7 steps): 27 s on 16 vCPUs (AMD EPYC).", "PBEsol+U single point with band energies, 3 runs (60 atoms, 60 k-points, spin-polarised): from 42 s (bands at 7 k-points) to 72 s (bands at 37 k-points) on 16 vCPUs (AMD EPYC), summing to 2.9 min.", "PBEsol+U DFPT permittivity and Born charges with their ground state (60 atoms, 24 k-points, 64-point k-mesh for the field's response in a reduced basis, spin-polarised): 18 min on 32 vCPUs (AMD EPYC).", "phono3py and FourPhonon, phonon Boltzmann transport with three-phonon scattering and randomly sampled four-phonon processes, after a fit of force constants to given forces (30 atoms, 147 three-phonon q-points): 3.2 min on 16 vCPUs (Intel Xeon).", "Together these used 40 vCPU-hours."]}}